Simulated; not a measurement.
{"formula": "Mg4Ta2O9", "space_group": "P-3c1", "property": "barrier to an ion's migration", "of": {"ion": "O", "charge": -2, "mechanism": "vacancy", "path": "the easiest"}, "method": {"name": "HSE06 in a supercell, on paths from nudged elastic bands in the learned potential PET-MAD", "program": "The DFT code, with UPET 0.3.1 and ASE 3.30 for the paths", "known_error": "In our tests on 21 barriers of charged defects in insulators, nearly all of them vacancies, HSE06 missed the measured one by 0.16 eV on average and was too low in 17, where r²SCAN missed by 0.13 eV."}, "notes": ["The barrier is the least energy, above the lowest form of one isolated vacancy, at which the hops that were found join into an endless path. The energy to make the vacancy, its binding to other defects, and zero-point motion are left out.", "The supercell has 90 atoms and repeats every 8.9 Å, with the crystal's lattice held. The vacancy is made by removing O²⁻, against a uniform background charge, so no polaron goes with it. The lattice is r²SCAN's, and HSE06's own could give another barrier. The potential has no notion of charge, so its own energies may be those of another charge.", "The potential's own figures come from structures that the learned potential PET-MAD relaxed and DFT didn't. The potential was trained on r²SCAN, and has no notion of charge.", "HSE06 samples the supercell's whole zone with one special k-point.", "The limiting hop is that of DFT's path, and needn't be the one that sets the potential's own barrier.", "An element's sites are numbered in the order in which the structure lists them.", "The search follows a limited number of forms and hops, and can miss a lower path.", "Fixed settings of the search for hops, unless a run says otherwise: BFGS relaxes the defect's forms to 0.015 eV/Å or for 150 steps, whichever comes first. Each hop is first relaxed halfway along, in up to 5 of the roomiest ways past the atoms in between. Only hops that may bear on a barrier, and a few more, get a band, by one of those ways. Another way gets one only if its middle lies below that band's top, so a lower way can be missed. A band starts with 5 to 9 images between its ends, and has springs of 1 eV/Å² and the improved tangent. FIRE moves it to 0.3 eV/Å or for 25 steps, and then, with its top image climbing and looser limits for the others, to 0.04 eV/Å or for 80 steps. A band that passes a resting place is split there. A top image that hasn't settled is then moved on its own, by BFGS. A hop is given up if its ends relax to other places, if over 0.12 eV/Å is left on its top image, or if an atom jumps over 2.2 Å between images. In a larger cell BFGS relaxes each form and saddle to 0.01 eV/Å or for 110 steps, with a saddle kept from moving along its unstable mode, or along its band if none is found. It counts as lost there if its fastest atom's distance to one of its 4 nearest neighbours changes by over 0.3 Å. Any band still running 120 minutes into the search is stopped, and so is any relaxation at 180 minutes.", "Fixed settings of the denser bands in PET-MAD: up to 12 hops that still have no saddle, and may decide the easiest path or the barrier that was asked for, get such bands from two starts, and keep the lower. Those have 7 to 35 images between their ends, whatever number the run has set, and springs of 5 eV/Å². FIRE moves them whole for up to 250 steps, and only then do their top images climb, by BFGS. They are given up 220 minutes into the search, and in this potential the search's other two limits on time are 180 minutes longer than usual.", "Fixed settings of DFT's correction of a hop: it takes up to 10 quasi-Newton steps, which start from the potential's force constants and move no atom over 0.2 Å. They end once the next is predicted to change the energy by under 0.02 eV, or 0.06 after the last that is allowed, and that change is added. A saddle whose first forces reach 0.15 eV/Å (rms) is also tested by a step off it, if any step is left. HSE06 takes its own such steps after the semilocal functional's, from that one's geometry and force constants wherever it has settled the cell.", "The values leave out spin–orbit coupling.", "The remaining notes are on the crystal's structure and ground state.", "In a wide-gap oxide of Ti, V, Nb, Ta, Mo or W, the gap in r²SCAN is typically 0 to 15% below the measured edge of absorption, by our tests."], "values": {"barrier_eV": 1.3, "path_crosses_the_crystal": "along c", "hops_calculated_in_DFT": [{"between": "O1 and O2", "length_Å": 2.89, "direction": "along ⟨201⟩", "saddle_above_the_lowest_form_eV": 1.23}, {"between": "O2 and O2", "length_Å": 2.93, "direction": "along ⟨201⟩", "saddle_above_the_lowest_form_eV": 1.3}], "energy_above_the_lowest_form_eV": {"O1": 0.0, "O2": 0.33}, "neighbours_of_the_moving_ion": {"at_the_limiting_saddle": "1 Mg at 2.04 Å and 2 Ta at 2.16 to 2.25 Å", "nearest_other_atom_there": "O at 2.60 Å", "nearest_Mg_there_had_they_not_moved": "1.94 Å", "nearest_Mg_when_it_is_on_its_lattice_site": "3 at 2.07 to 2.19 Å"}, "by_the_learned_potential_alone": {"barrier_without_size_correction_eV": 1.87, "energies_along_the_limiting_hop_without_size_correction_eV": [0.43, 0.83, 1.42, 1.79, 1.54, 0.91, 0.43], "limiting_hop_bows_by_Å": 0.4}}, "structure": {"cell": {"a": 5.156, "c": 14.03}, "sites": [["Mg", "4d", "1/3", "2/3", 0.0162], ["Mg", "4d", "1/3", "2/3", 0.3094], ["Ta", "4c", 0, 0, 0.1426], ["O", "6f", 0.2885, 0, 0.25], ["O", "12g", 0.0287, 0.3467, 0.9153]], "relaxed_in": "r²SCAN", "starting_structure": "a measured one from the Crystallography Open Database"}, "ground_state": {"method": "r²SCAN", "program": "dft", "energy_above_hull_meV_per_atom": 0, "magnetic_order": "none"}, "notes_on_the_results": {"notes": ["As the potential relaxes it in this supercell, without DFT, the vacancy is lowest at O1. It is 0.43 eV higher at O2.", "The barrier isn't corrected for the strain between the defect and its periodic copies, which is often worth 0.1 eV. The potential's correction, from a cell of 270 atoms (15.5 Å), wasn't applied, since the potential misses HSE06's energy for a form or saddle here by over 0.2 eV.", "For comparison, r²SCAN by the DFT code puts the limiting saddle 1.28 eV above the same form of the vacancy, in the same supercell, where HSE06 has 1.30.", "On the vacancy as r²SCAN had relaxed it, HSE06 found forces of 0.15 eV/Å (rms), and took 1 step, which moved atoms by up to 0.02 Å. On the saddle as r²SCAN had relaxed it, HSE06 found forces of 0.16 eV/Å (rms), and took 3 steps, which moved atoms by up to 0.19 Å.", "Of 14 candidate hops, the potential has a finished band for 9. The search dropped 1 of the 14 beforehand, for lying over about 8 eV halfway or for sliding to another resting place. With no correction for the cell's size, it has the limiting hop's top at 1.79 eV. The lowest hops that this calculation left to the potential are one from O1 to O1, of 2.58 Å along ⟨1 −1 0⟩, with its top at 1.41 eV; one from O1 to O2, of 2.77 Å, at 2.30 eV; one from O2 to O2, of 2.98 Å in the ab plane, at 2.42 eV. Those with no finished band include one from O2 to O2, of 4.18 Å, whose roughly relaxed middle lies at 4.23 eV.", "In the supercell the potential has 1.87 eV for the saddle that limits its own easiest path, and on the same structures, with no atom moved, a second potential, PET-OMat, has 1.53 eV."]}, "run_times": {"this_property": ["HSE06 single point, 13 runs: from 9 s (30 atoms, 9 k-points) to 44 s (89 atoms, 1 k-point, charged cell) on 16 vCPUs, summing to 7.8 min.", "r²SCAN single point, 25 runs: from 7 s (30 atoms, 9 k-points) to 26 s (89 atoms, 1 k-point, charged cell) on 4 vCPUs (AMD EPYC), summing to 8.8 min.", "The learned potential PET-MAD, relaxations and nudged elastic bands for a vacancy's hops, then single points of the smaller cell in PET-OMat (89 atoms, at least 9 paths, minima and saddles relaxed again with 269 atoms): 22 min on 16 vCPUs (AMD EPYC).", "The learned potential PET-MAD, finite-difference Hessian to precondition DFT's steps, 4 runs (89 atoms): 83 s to 2.0 min each on 4 vCPUs, summing to 7.0 min.", "Together these used 9.0 vCPU-hours."]}}